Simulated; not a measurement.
{"reaction": "GeH2(OH2) → GeH2 + H2O", "what": "Loss of OH2 from aquadihydridogermanium as a neutral molecule, in the gas", "ligands": {"OH2": "aqua"}, "about": "Each species is calculated as one uncharged molecule in vacuum, in its lowest form found, whatever its form in a real solid, liquid or vapour. Molecules are chosen to fill series, and some have never been made.", "series": ["Loss of OH2 from MH2(OH2) as a neutral molecule, in the gas", "Loss of L from GeH2L as a neutral molecule, in the gas"], "method": {"program": "The DFT code, in Gaussian basis sets, with all electrons and scalar relativity (X2C).", "structures": "Shapes, conformers and spins were searched with the learned potential OrbMol-v2. The lowest few of each spin were then relaxed in PBE0-D3(BJ), which also gave the harmonic vibrations. That used x2c-TZVPPall on C and H, and the energies' basis on other atoms.", "energies": "Single points on those structures, each with a search for lower electronic states, in x2c-TZVPPall (quadruple zeta from K on) with added diffuse functions, and with no counterpoise correction. Open shells are unrestricted, and so is a singlet where that lowers it. Each species has the spin that is lowest in ωB97M-V, which is the main method. ωB97M(2) is a double hybrid.", "CCSD(T)": "On restricted Hartree–Fock orbitals, in x2c-TZVPPall, plus MP2's change on going to x2c-QZVPPall with added diffuse functions. Hf to Hg instead have cc-pwCVTZ-PP and cc-pwCVQZ-PP, with core potentials. The valence is correlated, with any shells just under it, and the rest is frozen. It isn't extrapolated to a complete basis.", "thermal_terms": "An ideal gas at 1 bar, of rigid rotors with PBE0-D3(BJ)'s unscaled harmonic vibrations. The entropy of modes under about 100 cm⁻¹ is damped by Grimme's formula. Only one conformer counts, so entropies and free energies of floppy molecules are rough. All the methods share these terms, and the spin–orbit shift.", "charges_and_bond_orders": "Intrinsic charges and spin populations come from the DFT code's own form of intrinsic atomic orbitals, and bond orders are Wiberg–Mayer indices in similar orbitals.", "spin_orbit_coupling": "Only degenerate radicals' first-order lowering is counted, from their PBE0 orbitals, or for a free atom from the DFT code's built-in PBE atom."}, "check_against_measurements": "This reaction counts as unchecked, as the check had too few cases like it. On 25 measured binding enthalpies of neutral ligands (mostly CO on transition metals, and amines and ethers on group 13), ωB97M-V is off by a mean of 13 kJ/mol (12%), and misses the marks that were set beforehand.", "check_of_the_search": "Of 139 random reactions that were searched again, with 2.5 times the effort and other random starts, 0 of 263 species and 2 of 32 saddles came out over 4 kJ/mol lower. The largest fall in a barrier was 41 kJ/mol (13%). The reaction enthalpies moved by a mean of 0.1 kJ/mol (0.04%). That leaves out 1 whose repeat hadn't ended.", "products_less_reactants": {"enthalpy_at_298_K_kJ_per_mol": {"ωB97M-V": 50.5, "PBE0-D3(BJ)": 54.1, "r²SCAN-D4": 60.4, "ωB97M(2)": 50.9, "CCSD(T)": 45.8}, "agreement": "The 5 values agree on its sign. They span 15 kJ/mol, or 29% of ωB97M-V's.", "its_parts_kJ_per_mol": {"ωB97M-V electronic energy": 60.2, "spin–orbit shift": 0.0, "PBE0-D3(BJ) zero-point energy": -14.2, "heating to 298 K": 4.6}, "PBE0-D3(BJ)_entropy_at_298_K_J_per_mol_K": 114, "ωB97M-V_Gibbs_energy_at_1_bar_kJ_per_mol": {"298 K": 17, "500 K": -7, "700 K": -29}, "D3(BJ)_dispersion's_part_of_PBE0's_value_kJ_per_mol": 3.6}, "the_broken_bond_in_PBE0-D3(BJ)": {"ligand": "OH2", "distances_Å": {"Ge–O": 2.242}, "bond_order": 0.33, "relaxed_force_constant_N_per_m": 51, "ligand's_intrinsic_charge_e": 0.18, "ligand's_Bader_charge_e": 0.06, "electronic_energy_to_part_the_unrelaxed_fragments_kJ_per_mol": 64, "their_relaxation_afterwards_kJ_per_mol": {"the rest": 0, "the ligand": 0}}, "ceilings_on_the_rate": {"method": "A rough ceiling, as no path was searched: the equilibrium constant, times the rate at which the two products would rejoin if every collision of hard spheres 5 Å across did so, and at most kT/h. A barrier to rejoining, a change of spin or the need to line up makes the real rate lower, perhaps by powers of ten. It's the forward rate alone, in the high-pressure limit, so a small molecule at a reactor's pressure can be far slower, and a surface far faster. The rates aren't checked against measurements, and an error of 10 kJ/mol changes one 8-fold at 300 °C. The methods share their entropies, whose error can be tenfold too, and isn't in the spread.", "200 °C": {"log10_of_the_rate_per_s": {"ωB97M-V": 10.4, "PBE0-D3(BJ)": 10.0, "r²SCAN-D4": 9.3, "ωB97M(2)": 10.4, "CCSD(T)": 10.9}, "spread_across_methods_in_powers_of_ten": 1.6, "in_ωB97M-V": {"set_by": "the products' parting", "ΔH_kJ_per_mol": 49, "log10_of_the_prefactor_of_exp(−ΔH/RT)_per_s": 15.9}}, "300 °C": {"log10_of_the_rate_per_s": {"ωB97M-V": 11.3, "PBE0-D3(BJ)": 11.0, "r²SCAN-D4": 10.4, "ωB97M(2)": 11.3, "CCSD(T)": 11.8}, "spread_across_methods_in_powers_of_ten": 1.3, "in_ωB97M-V": {"set_by": "the products' parting", "ΔH_kJ_per_mol": 48, "log10_of_the_prefactor_of_exp(−ΔH/RT)_per_s": 15.8}}, "400 °C": {"log10_of_the_rate_per_s": {"ωB97M-V": 12.0, "PBE0-D3(BJ)": 11.7, "r²SCAN-D4": 11.2, "ωB97M(2)": 11.9, "CCSD(T)": 12.3}, "spread_across_methods_in_powers_of_ten": 1.1, "in_ωB97M-V": {"set_by": "the products' parting", "ΔH_kJ_per_mol": 47, "log10_of_the_prefactor_of_exp(−ΔH/RT)_per_s": 15.6}}}, "species": [{"species": "GeH2(OH2)", "name": "aquadihydridogermanium", "formula": "H4GeO", "spin": "singlet", "starts_relaxed": {"by the learned potential": 40, "by DFT, until clearly higher": 3}, "in_PBE0-D3(BJ)": {"bonds_to_the_centre": [{"ligand": "H", "count": 1, "distances_Å": {"Ge–H": 1.6}, "bond_order": 0.97, "relaxed_force_constant_N_per_m": 196, "ligand's_intrinsic_charge_e": -0.14}, {"ligand": "H", "count": 1, "distances_Å": {"Ge–H": 1.59}, "bond_order": 0.98, "relaxed_force_constant_N_per_m": 198, "ligand's_intrinsic_charge_e": -0.12}, {"ligand": "OH2", "count": 1, "distances_Å": {"Ge–O": 2.242}, "bond_order": 0.33, "relaxed_force_constant_N_per_m": 51, "ligand's_intrinsic_charge_e": 0.18}], "angles_degrees": {"H–Ge–H": [91], "H–Ge–O": [85, 86]}, "centre's_charge_e": {"intrinsic": 0.08, "Bader": 0.8}, "dipole_moment_D": 3.4, "highest_filled_level_eV": -6.11, "orbital_gap_eV": 4.66, "zero_point_energy_kJ_per_mol": 99.3, "entropy_at_298_K_J_per_mol_K": 295, "strongest_harmonic_infrared_bands_[cm⁻¹,km/mol]": [[411, 183], [1625, 75], [1838, 438], [1884, 396], [3935, 124]], "atoms_Å": "Ge 0.000 0.000 0.000; H 0.357 -1.256 0.925; H 1.073 0.901 0.752; O -1.372 0.621 1.661; H -0.891 0.423 2.469; H -2.150 0.058 1.662"}}, {"species": "GeH2", "name": "germylene", "formula": "H2Ge", "spin": "singlet", "spins_tried": ["singlet", "triplet"], "starts_relaxed": {"by the learned potential": 18, "by DFT, until clearly higher": 6}, "in_PBE0-D3(BJ)": {"bonds_to_the_centre": [{"ligand": "H", "count": 2, "distances_Å": {"Ge–H": 1.589}, "bond_order": 0.99, "relaxed_force_constant_N_per_m": 214, "ligand's_intrinsic_charge_e": -0.1}], "angles_degrees": {"H–Ge–H": [91]}, "centre's_charge_e": {"intrinsic": 0.2, "Bader": 0.81}, "dipole_moment_D": 0.24, "highest_filled_level_eV": -6.96, "orbital_gap_eV": 3.93, "zero_point_energy_kJ_per_mol": 28.4, "entropy_at_298_K_J_per_mol_K": 220, "strongest_harmonic_infrared_bands_[cm⁻¹,km/mol]": [[932, 56], [1906, 318], [1917, 357]], "atoms_Å": "Ge 0.000 0.000 0.000; H 1.074 0.072 -1.170; H 0.936 -0.985 0.825"}}, {"species": "H2O", "name": "water", "formula": "H2O", "smiles": "O", "spin": "singlet"}], "run_times": ["search over shapes, conformers and spins, with the learned potential OrbMol-v2, 3 runs (3 to 6 atoms): 13 to 42 s each on 4 vCPUs (AMD EPYC).", "PBE0-D3(BJ) relaxations and vibrations, in the DFT code, 3 runs (3 to 6 atoms): 7 to 92 s each on 4 vCPUs (AMD EPYC, Intel Xeon).", "single points in four functionals, with PBE0's charges and bond orders, in the DFT code, 3 runs (3 to 6 atoms): 13 to 47 s each on 4 vCPUs (AMD EPYC).", "CCSD(T) in a triple-zeta basis, and MP2 in a quadruple-zeta one, in the DFT code (6 atoms): 14 s on 8 vCPUs (AMD EPYC).", "CCSD(T) in a triple-zeta basis, and MP2 in a quadruple-zeta one, in the DFT code, 2 runs (3 atoms): 3 to 5 s each on 4 vCPUs (AMD EPYC).", "PBE0-D3(BJ) single points of the two unrelaxed fragments, in the DFT code (3 atoms): 9 s on 4 vCPUs (AMD EPYC)."]}